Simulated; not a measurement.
{"formula": "Li4NiTiO6", "space_group": "C2", "property": "effective masses", "method": {"name": "r²SCAN+U without spin–orbit coupling or phonons, as the bare bands' conductivity masses, averaged over each edge's carriers at 300 K", "program": "The DFT code and BoltzTraP2 26.3.1", "known_error": "We have no test on bands as narrow as its electrons', whose masses depend strongly on the functional and the U, and whose real carriers often hop as small polarons."}, "notes": ["A carrier's mass is the harmonic mean over directions.", "The distance to the next band is the least at one k-point, among the states within 0.1 eV of the edge.", "Coordinates of k are in the reciprocal axes of the conventional cell.", "The remaining notes are on the crystal's structure and ground state.", "In a compound of low-spin Fe, Co or Ni without moments, the gap in r²SCAN+U can be too wide as well as too narrow."], "caution": "Some of these results are doubtful; see the notes after them.", "values": {"electron_mass_mₑ": 3.6, "electron_masses_by_direction_mₑ": {"at 6° from [101]": 1.8, "along b": 4.6, "at 7° from [10−1]": 14}, "electron_density_of_states_mass_mₑ": 6.8, "effective_density_of_conduction_states_at_300_K_per_cm3": 4.4e+20, "conduction_bottom_at": "near k = (0.16, 1, 0.38)", "distance_to_the_next_conduction_band_eV": 0.13, "hole_mass_mₑ": 2.5, "hole_masses_by_direction_mₑ": {"at 9° from [101]": 1.4, "along b": 2.5, "at 10° from [10−1]": 10}, "hole_density_of_states_mass_mₑ": 3.3, "effective_density_of_valence_states_at_300_K_per_cm3": 1.5e+20, "valence_top_at": "zone-boundary point k = (0, 1, 0)", "distance_to_the_next_valence_band_eV": 0.02}, "structure": {"cell": {"a": 4.947, "b": 8.582, "c": 5.017, "beta": 109.01}, "sites": [["Li", "2a", 0, 0, 0], ["Li", "2a", 0, 0.3233, 0], ["Li", "2a", 0, 0.6369, 0], ["Li", "2b", 0, 0.1572, 0.5], ["Ni", "2b", 0, 0.4901, 0.5], ["Ti", "2b", 0, 0.8232, 0.5], ["O", "4c", 0.2183, 0.6518, 0.7296], ["O", "4c", 0.2393, 0.4809, 0.2759], ["O", "4c", 0.2445, 0.3392, 0.7262]], "relaxed_in": "r²SCAN+U (U = 2.4 eV on Ni and 1.4 eV on Ti)", "starting_structure": "a calculated one from the Open Quantum Materials Database"}, "ground_state": {"method": "r²SCAN+U", "program": "dft", "energy_above_hull_meV_per_atom": 16, "magnetic_order": "none"}, "notes_on_the_results": {"notes": ["HSE06 puts the valence top at Γ, so the holes' masses may differ from these."]}, "run_times": {"this_property": ["r²SCAN+U single point with band energies, 5 runs (12 atoms, 448 k-points): from 7 s (bands at 299 k-points) to 22 s (bands at 159 k-points) on 16 vCPUs, summing to 79 s.", "r²SCAN+U single point with band energies (12 atoms, 448 k-points, bands at 1 k-point): 29 s on 4 vCPUs (Intel Xeon).", "BoltzTraP2, band interpolation and Boltzmann transport (12 atoms, 5 bands, 679 irreducible k-points): 14 s on 4 vCPUs (AMD EPYC).", "Together these used 24 vCPU-minutes."]}}